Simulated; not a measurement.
{"case": "Ti in place of Ni at the interface of NiSi₂(001) on Si(001)", "method": "The results below are calculated by density functional theory, and not measured. Each follows the name of its functional. The learned potential PET-MAD relaxed 123 starting structures. From its lowest, undistorted sites and displacements of the best, r²SCAN in our DFT code (PAW, 500 eV, Gaussian smearing of 0.1 eV) relaxed 24 to 0.02 eV/Å on a shifted 3×3 k-mesh, and gave the listed sites' values on 6×6. The slab has a dipole correction. Its two ends are held, at the distance that PET-MAD's relaxation or else the clean cell gave, unless r²SCAN's stress across it was over 0.3 GPa and so reset that. HSE06, also in our DFT code, ran on the whole cell at r²SCAN's structures. Its value is its difference from r²SCAN on 4×4, added to r²SCAN's. Taking that on 3×3 instead moves the energies and shifts that are given by up to 0.05 eV. For 3 of HSE06's sites our DFT code warned that a state with a gap or unpaired electrons might lie lower, which wasn't pursued. Band edges are the bulk crystal's in the same functional, placed in the cell by the potential at its atoms. For the lower density, only each region's lowest site, and any undistorted rival of a distorted one, were relaxed again by r²SCAN in a wider cell, with spin where they had it and values on 3×3. The meshes leave a change of under about 0.03 eV between the densities unresolved. A site has spin only where a moment is given. Nothing has spin–orbit coupling.", "check_against_measurements": "This method failed its check against measurements: r²SCAN missed 14 segregation and partition energies at silicides and germanides by 0.46 eV (root mean square), against 0.28 eV for guessing zero, though nearly all of those rest on one study each and about half weren't at equilibrium. Its shifts at the lowest site missed 22 measured changes in the effective barrier, mostly at unknown densities of dopant, by 0.26 eV, against 0.29 eV for guessing no change, and had the right sign for only 11 of the 15 that were 0.1 eV or more. No measurement tested the segregation energy from the semiconductor's interior, which site is lowest, the barriers themselves, or any value in HSE06 or at the lower density.", "numerical_checks": "In 24 cases at contacts, r²SCAN single points in VASP came within 0.08 eV of our DFT code's for one segregation energy each and any shift, and a finer k-mesh moved those by up to 0.04 eV. A longer search found no lower site for that energy but for a form of Se in Si that only a dense sheet can take. A slab thinner by a fifth moved four dopants' energies at one contact by up to 0.07 eV from the semiconductor's interior and 0.13 eV from the metal's.", "limits": "This is one ordered interface at 0 K, with one dopant atom in each cell. It has no steps, dislocations, vacancies, clusters or second phases, which can dominate a real sample, and nothing tests whether so much of the dopant would dissolve.", "interface": "Calculated figures here are r²SCAN's, unless another method is named. NiSi₂ (fluorite type, space group Fm-3m, with a = 5.39 Å before straining) is laid with its (001) face on Si(001), and its [1 0 0] direction along the semiconductor's [1 0 0]. The semiconductor has r²SCAN's own lattice, and the contact is strained to fit it, by +1.1% both along that direction and across it. The Si ends in a plane of 4 Si, with 2 bonds between those atoms. The next plane has 4 Ni, and the one over it 8 Si. The bonds from the semiconductor to the contact, up to 1.2 times the sum of the covalent radii, are 12 Si–Ni of 2.35 to 2.36 Å and 4 Si–Si of 2.52 Å. Each Ni atom at the interface has seven Si neighbours. The slab has 30 Å of the semiconductor under 16 Å of the contact. The contact's far face is held on the strained crystal's sites, and is bare. Hydrogen closes every bond of the semiconductor's far face. The learned potential PET-MAD searched over where each crystal ends and how the two lie, with single atoms of Ni and Si added or removed, and r²SCAN relaxed 7 of its lowest structures. The lowest of those was taken. Short anneals with that potential then found no lower arrangement of the same atoms. The search may have missed a lower structure, and kept only abrupt ones, so any mixing or further reaction of the two crystals is left out. The structure wasn't compared with a measured one.", "definitions": "The segregation energy is that of the cell with Ti on the lowest site found at the interface, less that with it on the lowest found in one side's interior, both in place of Ni. It is negative where the dopant prefers the interface, which reaches from about 3.8 Å under the boundary to 3.8 Å over it. The boundary is the height at which Si, below, meets NiSi₂. The energies in sites count from that lowest site at the interface. Every cell is neutral and has one dopant, so in an interior too the dopants form a sheet. Its carriers can pass to the other side, 1 to 2 nm away, so that reference isn't a bulk crystal's at a set Fermi level. The shift is the doped cell's barrier for electrons less the clean cell's, from the electrostatic potential at the deep atoms of each side, so that it includes any band bending in the first 1 to 2 nm. The barrier for holes changes by as much the other way. A barrier lies between the Fermi level and a band edge of bulk Si, and is negative where the Fermi level is in that band. Ti was also tried in place of Si or as an interstitial, with DFT only where the potential put that near the lowest. Sites that replace different atoms are compared at the chemical potentials that the crystals Si and NiSi₂ set.", "warnings": ["Some of these results are doubtful; see the notes after them."], "dopant_density_in_1e14_per_cm2": 1.69, "segregation_energy_eV": {"from the interior of NiSi₂": {"r2SCAN": -0.06, "HSE06": 0.18}}, "electron_barrier_shift_eV": {"r2SCAN": -0.05, "HSE06": -0.05}, "lowest_site_at_the_interface": {"relaxed_in": "r2SCAN", "place": "the first atomic layer of NiSi₂", "sort": "in place of Ni", "height_over_the_boundary_A": 0.3, "neighbours": "7 Si at 2.43 to 2.61 Å", "replaces_atom": 101, "moved_off_that_site_A": 0.5}, "barriers_eV": {"r2SCAN": {"clean": {"for electrons": 0.22, "for holes": 0.56}, "doped": {"for electrons": 0.17, "for holes": 0.61}}, "HSE06": {"clean": {"for electrons": 0.33, "for holes": 0.82}, "doped": {"for electrons": 0.28, "for holes": 0.87}}}, "at_a_lower_density_in_r2SCAN": {"dopant_density_in_1e14_per_cm2": 0.84, "segregation_energy_eV": {"from the interior of NiSi₂": -0.03}, "electron_barrier_shift_eV": 0.0, "neighbours_at_the_interface": "8 Si at 2.44 to 2.59 Å"}, "over_all_sorts_of_site_in_r2SCAN": {"lowest_sort": {"at the interface": "in place of Si", "inside Si": "as an interstitial", "inside NiSi₂": "in place of Si"}, "segregation_energy_eV": {"from the interior of Si": -2.06, "from the interior of NiSi₂": 0.01}, "electron_barrier_shift_eV": 0.1}, "sites": [{"relaxed_in": "r2SCAN", "place": "the interior of Si", "sort": "as an interstitial", "height_over_the_boundary_A": -16.7, "neighbours": "10 Si at 2.46 to 2.77 Å", "moment_muB": {"r2SCAN": 2.3}, "counts_as_the_interface": false, "energy_eV": {"r2SCAN": 0.64}, "raises_the_upper_ends_levels_against_the_lowers_by_eV": {"r2SCAN": 0.19}}, {"relaxed_in": "r2SCAN", "place": "the first atomic layer of NiSi₂", "sort": "in place of Ni", "height_over_the_boundary_A": 0.3, "neighbours": "7 Si at 2.43 to 2.61 Å", "replaces_atom": 101, "moved_off_that_site_A": 0.5, "counts_as_the_interface": true, "energy_eV": {"r2SCAN": 0.0, "HSE06": 0.0}, "electron_barrier_shift_eV": {"r2SCAN": -0.05, "HSE06": -0.05}}, {"relaxed_in": "r2SCAN", "place": "the second atomic layer of NiSi₂", "sort": "in place of Si", "height_over_the_boundary_A": 1.6, "neighbours": "4 Ni at 2.39 to 2.50 Å and 5 Si at 2.75 to 2.84 Å", "replaces_atom": 103, "counts_as_the_interface": true, "energy_eV": {"r2SCAN": -1.35}, "electron_barrier_shift_eV": {"r2SCAN": -0.09}}, {"relaxed_in": "r2SCAN", "place": "the second atomic layer of NiSi₂", "sort": "in place of Si", "height_over_the_boundary_A": 1.9, "neighbours": "4 Ni at 2.39 to 2.48 Å and 6 Si at 2.58 to 2.72 Å", "replaces_atom": 102, "counts_as_the_interface": true, "energy_eV": {"r2SCAN": -1.42, "HSE06": -1.38}, "electron_barrier_shift_eV": {"r2SCAN": 0.1, "HSE06": 0.15}}, {"relaxed_in": "r2SCAN", "place": "the third atomic layer of NiSi₂", "sort": "in place of Ni", "height_over_the_boundary_A": 2.9, "neighbours": "8 Si at 2.44 to 2.65 Å", "replaces_atom": 111, "moved_off_that_site_A": 0.5, "largest_move_of_another_atom_A": 0.6, "counts_as_the_interface": true, "energy_eV": {"r2SCAN": 0.58}, "electron_barrier_shift_eV": {"r2SCAN": -0.07}}, {"relaxed_in": "r2SCAN", "place": "the third atomic layer of NiSi₂", "sort": "in place of Ni", "height_over_the_boundary_A": 3.0, "neighbours": "8 Si at 2.45 to 2.55 Å", "replaces_atom": 104, "counts_as_the_interface": true, "energy_eV": {"r2SCAN": 0.37}, "electron_barrier_shift_eV": {"r2SCAN": 0.01}}, {"relaxed_in": "r2SCAN", "place": "the interior of NiSi₂", "sort": "in place of Ni", "height_over_the_boundary_A": 8.4, "neighbours": "8 Si at 2.48 to 2.49 Å", "replaces_atom": 131, "counts_as_the_interface": false, "energy_eV": {"r2SCAN": 0.06, "HSE06": -0.18}}, {"relaxed_in": "r2SCAN", "place": "the interior of NiSi₂", "sort": "in place of Si", "height_over_the_boundary_A": 9.7, "neighbours": "4 Ni at 2.39 to 2.40 Å and 6 Si at 2.66 to 2.71 Å", "replaces_atom": 132, "counts_as_the_interface": false, "energy_eV": {"r2SCAN": -1.43}}], "change_in_an_electrons_potential_energy": {"about": "In r²SCAN, with the dopant on that lowest site: the median over the other atoms in slices of 4 Å, against the deep atoms of Si.", "height_over_the_boundary_A": [-30, -26, -22, -18, -14, -10, -6, -2, 2, 6, 10, 14, 16], "eV": [0.0, 0.0, 0.0, 0.0, 0.0, -0.01, -0.02, -0.01, 0.14, 0.08, 0.06, 0.04, 0.04]}, "structures": {"about": "Cartesian positions in Å, both relaxed in r²SCAN. The doped one has the lowest site at the interface, and began from PET-MAD's relaxed structure. Atoms count from 1.", "cell": [[7.6993, 0.0, 0.0], [0.0, 7.6993, 0.0], [0.0, 0.0, 61.0305]], "boundary_z": 38.14, "held_atoms": [1, 2, 9, 10, 17, 18, 25, 26, 33, 34, 35, 36, 37, 38, 39, 40, 138, 139, 140, 150, 151, 152, 162, 163, 164, 174, 175, 176], "clean": ["Si 1.605 5.766 7.875", "Si 1.954 7.692 9.158", "Si 3.874 3.843 10.519", "Si 3.837 5.768 11.878", "Si 5.762 1.918 13.238", "Si 5.764 3.843 14.598", "Si 7.689 7.693 15.960", "Si 7.689 1.918 17.321", "Si 1.605 1.918 7.873", "Si 1.954 3.842 9.160", "Si 3.874 7.692 10.517", "Si 3.837 1.917 11.878", "Si 5.762 5.768 13.238", "Si 5.764 7.693 14.599", "Si 7.689 3.843 15.959", "Si 7.689 5.768 17.320", "Si 5.455 5.767 7.873", "Si 5.803 7.692 9.158", "Si 0.024 3.843 10.519", "Si 7.687 5.768 11.878", "Si 1.912 1.918 13.238", "Si 1.915 3.843 14.598", "Si 3.840 7.693 15.960", "Si 3.839 1.918 17.321", "Si 5.455 1.919 7.874", "Si 5.803 3.843 9.160", "Si 0.025 7.692 10.517", "Si 7.687 1.918 11.877", "Si 1.912 5.768 13.238", "Si 1.915 7.693 14.599", "Si 3.840 3.843 15.959", "Si 3.839 5.768 17.320", "H 0.132 5.765 7.675", "H 2.170 5.764 6.501", "H 2.172 1.920 6.500", "H 0.132 1.916 7.671", "H 3.982 5.768 7.669", "H 6.023 5.765 6.500", "H 3.982 1.919 7.673", "H 6.021 1.920 6.501", "Si 1.915 5.768 18.681", "Si 1.914 7.693 20.042", "Si 3.839 3.845 21.403", "Si 3.839 5.769 22.766", "Si 5.764 1.919 24.123", "Si 5.764 3.841 25.486", "Si 7.689 -0.001 26.847", "Si 7.689 1.920 28.216", "Si 1.914 5.770 29.558", "Si 1.915 7.683 30.930", "Si 3.839 3.857 32.290", "Si 1.915 1.919 18.682", "Si 1.914 3.844 20.042", "Si 3.839 7.692 21.403", "Si 3.839 1.919 22.762", "Si 5.764 5.769 24.128", "Si 5.764 7.696 25.486", "Si 7.689 3.841 26.847", "Si 7.689 5.769 28.200", "Si 1.914 1.920 29.580", "Si 1.915 3.857 30.930", "Si 3.839 7.684 32.290", "Si 5.764 5.768 18.681", "Si 5.764 7.692 20.042", "Si 7.689 3.845 21.403", "Si 7.689 5.769 22.766", "Si 1.914 1.919 24.123", "Si 1.914 3.841 25.486", "Si 3.839 -0.001 26.847", "Si 3.839 1.920 28.216", "Si 5.764 5.770 29.558", "Si 5.764 7.683 30.930", "Si 7.689 3.857 32.290", "Si 5.764 1.919 18.682", "Si 5.764 3.844 20.042", "Si 7.689 7.692 21.403", "Si 7.689 1.919 22.762", "Si 1.914 5.769 24.128", "Si 1.914 7.696 25.486", "Si 3.839 3.841 26.847", "Si 3.839 5.769 28.200", "Si 5.764 1.920 29.580", "Si 5.764 3.857 30.930", "Si 7.689 7.684 32.290", "Si 3.840 5.770 33.678", "Si 5.764 1.921 34.971", "Si 5.764 3.827 36.367", "Si 7.689 0.737 37.565", "Si 3.839 1.921 33.624", "Si 5.764 5.771 35.049", "Si 5.764 0.015 36.367", "Si 7.689 3.105 37.565", "Si 7.689 5.770 33.678", "Si 1.915 1.921 34.971", "Si 1.915 3.827 36.367", "Si 3.840 0.737 37.565", "Si 7.689 1.921 33.624", "Si 1.915 5.771 35.049", "Si 1.915 0.015 36.367", "Si 3.840 3.104 37.565", "Ni 1.915 0.035 38.733", "Si 3.840 7.684 39.985", "Si 1.915 1.921 40.026", "Ni 7.689 5.771 41.336", "Si 1.915 5.771 42.599", "Si 7.689 7.688 42.652", "Ni 5.764 3.857 43.964", "Ni 1.915 3.807 38.733", "Si 3.840 3.857 39.985", "Si 1.915 5.770 39.889", "Ni 7.689 1.921 41.373", "Si 1.915 1.921 42.646", "Si 7.689 3.854 42.652", "Ni 5.764 7.684 43.964", "Ni 5.764 0.035 38.733", "Si 7.689 7.684 39.985", "Si 5.764 1.921 40.026", "Ni 3.840 5.771 41.336", "Si 5.764 5.771 42.599", "Si 3.840 7.688 42.652", "Ni 1.915 3.857 43.964", "Ni 5.764 3.807 38.733", "Si 7.689 3.857 39.985", "Si 5.765 5.770 39.889", "Ni 3.840 1.921 41.373", "Si 5.764 1.921 42.646", "Si 3.840 3.854 42.652", "Ni 1.915 7.684 43.964", "Si 7.689 3.852 45.272", "Si 5.765 5.771 45.273", "Ni 3.840 1.921 46.573", "Si 5.765 1.921 47.893", "Si 3.840 3.845 47.899", "Ni 1.915 -0.001 49.179", "Si 3.840 7.697 50.515", "Si 1.915 1.921 50.517", "Ni 7.690 5.771 51.781", "Si 1.915 5.771 53.204", "Si 7.689 7.696 53.204", "Ni 5.765 3.846 54.531", "Si 7.689 7.689 45.272", "Si 5.764 1.921 45.265", "Ni 3.840 5.771 46.588", "Si 5.765 5.771 47.899", "Si 3.840 7.696 47.899", "Ni 1.915 3.843 49.179", "Si 3.840 3.844 50.515", "Si 1.915 5.771 50.514", "Ni 7.690 1.921 51.784", "Si 1.915 1.921 53.204", "Si 7.689 3.846 53.204", "Ni 5.765 7.695 54.531", "Si 3.840 3.852 45.272", "Si 1.915 5.771 45.273", "Ni 7.689 1.921 46.573", "Si 1.915 1.921 47.893", "Si 7.689 3.845 47.899", "Ni 5.765 -0.001 49.179", "Si 7.689 7.697 50.515", "Si 5.765 1.921 50.517", "Ni 3.840 5.771 51.781", "Si 5.765 5.771 53.204", "Si 3.840 7.696 53.204", "Ni 1.915 3.846 54.531", "Si 3.840 7.689 45.272", "Si 1.915 1.921 45.265", "Ni 7.689 5.771 46.588", "Si 1.915 5.771 47.899", "Si 7.689 7.696 47.899", "Ni 5.765 3.843 49.179", "Si 7.689 3.844 50.515", "Si 5.765 5.771 50.514", "Ni 3.840 1.921 51.784", "Si 5.765 1.921 53.204", "Si 3.840 3.846 53.204", "Ni 1.915 7.695 54.531"], "doped": ["Si 1.605 5.766 7.668", "Si 1.954 7.692 8.952", "Si 3.874 3.869 10.315", "Si 3.837 5.801 11.675", "Si 5.762 1.972 13.037", "Si 5.765 3.904 14.400", "Si 7.690 7.775 15.762", "Si 7.689 2.007 17.125", "Si 1.605 1.918 7.667", "Si 1.954 3.842 8.954", "Si 3.874 7.719 10.313", "Si 3.837 1.951 11.675", "Si 5.762 5.822 13.037", "Si 5.765 7.754 14.400", "Si 7.690 3.925 15.762", "Si 7.689 5.858 17.124", "Si 5.455 5.767 7.667", "Si 5.803 7.692 8.952", "Si 0.025 3.869 10.314", "Si 7.687 5.801 11.675", "Si 1.912 1.972 13.037", "Si 1.915 3.904 14.400", "Si 3.840 7.775 15.762", "Si 3.840 2.007 17.125", "Si 5.455 1.919 7.668", "Si 5.803 3.843 8.954", "Si 0.024 7.719 10.313", "Si 7.687 1.951 11.675", "Si 1.913 5.822 13.037", "Si 1.915 7.754 14.399", "Si 3.840 3.925 15.762", "Si 3.840 5.858 17.124", "H 0.132 5.765 7.468", "H 2.170 5.764 6.295", "H 2.172 1.920 6.294", "H 0.132 1.916 7.465", "H 3.982 5.768 7.463", "H 6.023 5.765 6.294", "H 3.982 1.919 7.467", "H 6.021 1.920 6.295", "Si 1.915 5.879 18.487", "Si 1.915 7.810 19.851", "Si 3.840 3.984 21.212", "Si 3.840 5.913 22.579", "Si 5.765 2.087 23.936", "Si 5.765 4.014 25.306", "Si 7.692 0.195 26.658", "Si 7.691 2.116 28.038", "Si 1.915 5.994 29.380", "Si 1.915 7.904 30.771", "Si 3.855 4.114 32.089", "Si 1.915 2.029 18.488", "Si 1.915 3.962 19.850", "Si 3.840 7.831 21.214", "Si 3.841 2.066 22.573", "Si 5.765 5.934 23.943", "Si 5.765 7.871 25.300", "Si 7.690 4.034 26.670", "Si 7.693 5.977 28.015", "Si 1.915 2.133 29.409", "Si 1.915 4.085 30.748", "Si 3.840 7.924 32.140", "Si 5.765 5.879 18.486", "Si 5.765 7.810 19.851", "Si 7.689 3.984 21.212", "Si 7.689 5.913 22.578", "Si 1.915 2.089 23.933", "Si 1.915 4.014 25.305", "Si 3.837 0.195 26.658", "Si 3.838 2.116 28.038", "Si 5.765 6.009 29.366", "Si 5.765 7.911 30.769", "Si 7.675 4.114 32.088", "Si 5.765 2.029 18.488", "Si 5.765 3.962 19.849", "Si 7.689 7.831 21.214", "Si 7.689 2.066 22.573", "Si 1.915 5.934 23.941", "Si 1.915 7.872 25.295", "Si 3.839 4.034 26.670", "Si 3.837 5.977 28.015", "Si 5.764 2.136 29.402", "Si 5.764 4.099 30.720", "Si 7.689 7.924 32.139", "Si 3.854 6.000 33.521", "Si 5.765 2.190 34.817", "Si 5.765 4.060 36.281", "Si 7.685 0.931 37.411", "Si 3.864 2.201 33.432", "Si 5.765 5.996 34.919", "Si 5.765 0.272 36.189", "Si 7.688 3.289 37.469", "Si 7.675 6.000 33.521", "Si 1.916 2.327 34.728", "Si 1.915 4.120 36.298", "Si 3.845 0.933 37.409", "Si 7.666 2.201 33.432", "Si 1.915 6.034 34.881", "Si 1.914 0.409 35.988", "Si 3.841 3.291 37.468", "Ti 1.917 -0.380 38.386", "Si 3.853 7.600 39.964", "Si 1.915 1.809 39.812", "Ni 7.640 5.648 41.407", "Si 1.915 5.701 42.639", "Si 7.681 7.631 42.607", "Ni 5.765 3.738 44.012", "Ni 1.915 3.941 38.642", "Si 3.839 3.799 39.948", "Si 1.914 5.645 40.142", "Ni 7.684 1.859 41.297", "Si 1.915 1.866 42.569", "Si 7.667 3.738 42.660", "Ni 5.765 7.643 43.942", "Ni 5.764 0.042 38.616", "Si 7.677 7.599 39.963", "Si 5.765 1.904 39.905", "Ni 3.889 5.649 41.407", "Si 5.764 5.668 42.666", "Si 3.848 7.631 42.607", "Ni 1.915 3.779 43.955", "Ni 5.765 3.869 38.664", "Si 7.690 3.799 39.948", "Si 5.764 5.787 39.887", "Ni 3.845 1.860 41.297", "Si 5.765 1.861 42.598", "Si 3.862 3.739 42.660", "Ni 1.915 7.649 43.933", "Si 7.697 3.779 45.280", "Si 5.765 5.707 45.257", "Ni 3.828 1.859 46.588", "Si 5.765 1.879 47.889", "Si 3.837 3.801 47.888", "Ni 1.915 -0.044 49.189", "Si 3.841 7.677 50.514", "Si 1.915 1.892 50.511", "Ni 7.688 5.757 51.782", "Si 1.915 5.771 53.204", "Si 7.689 7.696 53.204", "Ni 5.765 3.846 54.531", "Si 7.693 7.648 45.249", "Si 5.765 1.835 45.289", "Ni 3.837 5.727 46.566", "Si 5.765 5.736 47.883", "Si 3.835 7.643 47.898", "Ni 1.915 3.816 49.175", "Si 3.841 3.830 50.509", "Si 1.915 5.739 50.517", "Ni 7.689 1.911 51.778", "Si 1.915 1.921 53.204", "Si 7.689 3.846 53.204", "Ni 5.765 7.695 54.531", "Si 3.833 3.779 45.280", "Si 1.915 5.721 45.254", "Ni 7.701 1.859 46.588", "Si 1.915 1.877 47.901", "Si 7.692 3.801 47.888", "Ni 5.765 -0.041 49.176", "Si 7.688 7.677 50.514", "Si 5.765 1.893 50.509", "Ni 3.842 5.757 51.782", "Si 5.765 5.771 53.204", "Si 3.840 7.696 53.204", "Ni 1.915 3.846 54.531", "Si 3.836 7.648 45.249", "Si 1.915 1.858 45.257", "Ni 7.692 5.727 46.567", "Si 1.915 5.737 47.889", "Si 7.694 7.643 47.898", "Ni 5.765 3.813 49.168", "Si 7.688 3.830 50.509", "Si 5.765 5.741 50.512", "Ni 3.841 1.911 51.778", "Si 5.765 1.921 53.204", "Si 3.840 3.846 53.204", "Ni 1.915 7.695 54.531"]}, "notes_on_the_results": {"warnings": ["At the interface r²SCAN puts Ti 1.42 eV lower in place of Si, so the main values aren't those of its lowest site.", "At the interface, the lowest site is a distorted one only at the higher density, and the lower density's values take an undistorted one.", "Inside NiSi₂, r²SCAN puts Ti 1.49 eV lower in place of Si, so the main value from there isn't counted from its lowest site."]}, "run_times": ["r²SCAN relaxation in our DFT code, 39 runs (176 to 352 atoms): 143 to 889 s each on 16 vCPUs (AMD EPYC).", "search of the dopant's sites with the learned potential PET-MAD (176 atoms): 570 s on 16 vCPUs (AMD EPYC).", "r²SCAN single point in our DFT code, 20 runs (2 to 352 atoms): 3 to 639 s each on 16 vCPUs (AMD EPYC).", "run in our DFT code that needed a larger machine (177 atoms): 565 s on 32 vCPUs (AMD EPYC).", "r²SCAN single point in our DFT code (177 atoms): 606 s on 60 vCPUs (Intel Xeon).", "HSE06 single point in our DFT code, 4 runs (176 atoms): 527 to 759 s each on 60 vCPUs (Intel Xeon).", "HSE06 single point in our DFT code, 4 runs (176 atoms): 348 to 391 s each on 32 vCPUs (AMD EPYC).", "HSE06 single point in our DFT code (2 atoms): 7 s on 16 vCPUs (AMD EPYC).", "HSE06 single point in our DFT code (3 atoms): 24 s on 16 vCPUs (AMD EPYC).", "r²SCAN single point in our DFT code, 3 runs (352 atoms): 336 to 410 s each on 32 vCPUs (AMD EPYC).", "r²SCAN band edges of a bulk crystal in our DFT code, 2 runs (2 atoms): 5 s each on 16 vCPUs (AMD EPYC).", "HSE06 band edges of a bulk crystal in our DFT code (2 atoms): 7 s on 16 vCPUs (AMD EPYC)."]}